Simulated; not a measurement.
{"molecule": "[LiF]2", "what": "The cross section and rate for the ionisation of lithium fluoride dimer by electrons, with its polarisability, in the gas", "formula": "F2Li2", "about": "Each species is calculated as one molecule in vacuum, in its lowest form found. Molecules are chosen to fill series, and some have never been made.", "series": ["The ions of the dimer of LiX, in the gas"], "method": {"structure": "The lowest form found of the neutral, a singlet, from starts that the learned potential OrbMol-v2 proposed. It was relaxed in ωB97X-D3(BJ), in PySCF.", "cross_section": "The binary-encounter-Bethe (BEB) model of Kim and Rudd (Phys. Rev. A 50, 3954), a formula with no fitted constant, on the binding and kinetic energies of Hartree–Fock orbitals from PySCF 2.15.1. Those are in def2-TZVP. The level with the largest share (100%) of the orbital that ωB97X-D3(BJ)'s ion lacks is moved to ωB97M-V's vertical ionisation energy, as is any that lies above that, and the others keep Hartree–Fock's energies, which are often too deep. The rates depend strongly on those levels, so they're rougher than the peak. It's the total over all the ions that a collision gives, but leaves out excitation followed by autoionisation. Orbitals of like energies are listed together.", "on_G₀W₀'s_levels": "The same sum, on ωB97X-D3(BJ)'s orbitals in that basis, with their binding energies from PySCF's G₀W₀ (density-fitted, by analytic continuation), and with no level moved. Each estimates a band of the photoelectron spectrum, without spin–orbit coupling, though beyond about 20 eV a real band often breaks up into satellites. Levels that DFT puts deeper than 40 eV only keep DFT's energies, and are marked so. A level's make-up is Löwdin's, in the free atoms' orbitals.", "dipole_and_polarisability": "ωB97M-V without its VV10 term, in PySCF, with all electrons in x2c-TZVPPall and diffuse functions. The polarisability is the electronic part alone, from the dipole in small static fields."}, "checks_against_measurements": ["On 13 measured peak cross sections of main-group molecules (etchants, CO2 and halides of Si, Ga, Ge and Sn), BEB on Hartree–Fock's levels is off by a mean of 1.54 Å² (20.6%), and it misses the limits that were set beforehand (20% in values, 50% in their differences, and 85% of those with the right sign). Its mean signed error is -9.8%, and its largest is 3.71 Å². Its differences between related molecules are 38% off, and 10 of the 11 that are clearly not zero have the right sign. On those 13, BEB on G₀W₀'s levels is off by 22.7%, and misses the limits too. On 7 more (alcohols, oxides of nitrogen and C2H2), which are too few to judge, the two are off by 12.5% and 20.6%, or 16.1% and 19.5% with a rough value for SiMe4.", "The rates, and the cross sections away from the peak, aren't checked.", "On 240 measured photoelectron bands up to 20 eV, of 50 small closed-shell molecules with no metal (matched in order), G₀W₀ is off by a mean of 0.24 eV (1.6%) and at most 1.0 eV, which passes the limit of 3% that was set beforehand. On 58 measured first bands of closed shells, many with heavy atoms, G₀W₀ is off by a mean of 0.15 eV (1.3%) and at most 0.5 eV, which passes the limit of 3% that was set beforehand. Radicals' aren't checked.", "On 16 measured polarisabilities (of hydrides, halides, three metallocenes and OsO4), ωB97M-V is off by a mean of 0.31 Å³ (3.6%), which passes the limit of 6% that was set beforehand, as do its trends. It had no case like this one, so this counts as unchecked."], "doubts": ["Some of these results are doubtful; see the notes after them."], "vertical_ionisation_energy_eV": {"ωB97M-V": 12.05, "PBE0-D3(BJ)": 11.68, "r²SCAN-D4": 11.34, "B2GP-PLYP-D3(BJ)": 12.26, "CCSD(T)": 12.52}, "Hartree–Fock_orbitals_[binding_eV,kinetic_eV,electrons]": [[14.1, 83.1, 4, "moved to the ionisation energy"], [14.6, 78.5, 4], [14.8, 77.7, 2], [15.4, 78.0, 2], [38.9, 105.3, 4], [65.3, 97.7, 4], [711.7, 1013.4, 4]], "BEB_cross_section_Å²": {"15 eV": 0.303, "20 eV": 1.31, "30 eV": 2.79, "50 eV": 4.18, "70 eV": 4.72, "100 eV": 4.93, "200 eV": 4.4, "500 eV": 2.86, "1000 eV": 1.81}, "its_peak": {"eV": 102, "Å²": 4.93}, "BEB_rate_coefficient_for_Maxwellian_electrons_m³_per_s": {"kT = 2 eV": {"value": 4.6e-17, "with_the_methods'_highest_and_lowest_ionisation_energies": [3.7e-17, 6.4e-17]}, "kT = 3 eV": {"value": 5.3e-16, "with_the_methods'_highest_and_lowest_ionisation_energies": [4.6e-16, 6.5e-16]}, "kT = 5 eV": {"value": 4.4e-15, "with_the_methods'_highest_and_lowest_ionisation_energies": [4.1e-15, 5e-15]}, "kT = 10 eV": {"value": 2.7e-14, "with_the_methods'_highest_and_lowest_ionisation_energies": [2.6e-14, 2.9e-14]}}, "on_G₀W₀'s_levels": {"G₀W₀_levels_[binding_eV,kinetic_eV,electrons,make-up]": [[12.5, 84.6, 4, "100% F 2p"], [13.0, 78.6, 4, "98% F 2p"], [13.3, 78.0, 2, "98% F 2p"], [13.7, 78.3, 2, "97% F 2p"], [33.7, 106.4, 4, "97% F 2s"], [56.2, 97.6, 4, "99% Li 1s", "DFT's"], [670.2, 1012.9, 4, "100% F 1s", "DFT's"]], "BEB_cross_section_Å²": {"15 eV": 0.474, "20 eV": 1.62, "30 eV": 3.19, "50 eV": 4.68, "70 eV": 5.25, "100 eV": 5.45, "200 eV": 4.83, "500 eV": 3.12, "1000 eV": 1.97}, "its_peak": {"eV": 100, "Å²": 5.45}, "BEB_rate_coefficient_for_Maxwellian_electrons_m³_per_s": {"kT = 2 eV": 5.8e-17, "kT = 3 eV": 6.6e-16, "kT = 5 eV": 5.3e-15, "kT = 10 eV": 3.2e-14}, "agreement": "Its first level, at 12.48 eV, is 4% above ωB97M-V's vertical ionisation energy. Its peak is 11% above that on Hartree–Fock's levels, and its rate at kT = 3 eV is 25% above theirs."}, "in_ωB97M-V": {"dipole_moment_D": 0.01, "mean_polarisability_Å³": 2.53}, "atoms_in_ωB97X-D3(BJ)_Å": "Li 0.000 0.000 0.000; F 1.259 -0.217 -1.165; Li 1.098 -1.844 -0.599; F -0.162 -1.627 0.565", "notes_on_the_results": {"doubts": ["ωB97M-V is 0.48 eV from CCSD(T) for the vertical ionisation energy, so the main value is unsure.", "In PBE0-D3(BJ) and r²SCAN-D4, [(LiF)2]⁺ at the neutral's structure slid away from the electronic state that it started in."]}, "run_times": ["ωB97X-D3(BJ) relaxations of a neutral species, with its vibrations, and its single points in four functionals and with spin–orbit coupling, and its ions at that structure, its Hartree–Fock orbitals and its dipole in small fields, in PySCF (4 atoms): 86 s on 4 vCPUs (Intel Xeon).", "ωB97X-D3(BJ) single points of a neutral and its cation, with the neutral's Hartree–Fock orbitals and G0W0 levels, in PySCF (4 atoms): 10 s on 4 vCPUs (AMD EPYC)."]}